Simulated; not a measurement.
{"reaction": "BF2(OH) → BF(OH) + F", "what": "Loss of F from difluoro(hydroxy)borane as a radical, in the gas", "ligands": {"OH": "hydroxo"}, "about": "Each species is calculated as one uncharged molecule in vacuum, in its lowest form found, whatever its form in a real solid, liquid or vapour. Molecules are chosen to fill series, and some have never been made.", "series": ["Loss of F from MF2(OH) as a radical, in the gas", "Loss of X from B(OH)X2 as a radical, in the gas", "Loss of F from BF2Z as a radical, in the gas", "Loss of F from BFₙ(OH)₃₋ₙ as a radical, in the gas"], "method": {"program": "The DFT code, in Gaussian basis sets, with all electrons and scalar relativity (X2C).", "structures": "Shapes, conformers and spins were searched with the learned potential OrbMol-v2. The lowest few of each spin were then relaxed in PBE0-D3(BJ), which also gave the harmonic vibrations. That used x2c-TZVPPall on C and H, and the energies' basis on other atoms.", "energies": "Single points on those structures, each with a search for lower electronic states, in x2c-TZVPPall (quadruple zeta from K on) with added diffuse functions, and with no counterpoise correction. Open shells are unrestricted, and so is a singlet where that lowers it. Each species has the spin that is lowest in ωB97M-V, which is the main method. ωB97M(2) is a double hybrid.", "CCSD(T)": "On restricted Hartree–Fock orbitals, in x2c-TZVPPall, plus MP2's change on going to x2c-QZVPPall with added diffuse functions. Hf to Hg instead have cc-pwCVTZ-PP and cc-pwCVQZ-PP, with core potentials. The valence is correlated, with any shells just under it, and the rest is frozen. It isn't extrapolated to a complete basis.", "thermal_terms": "An ideal gas at 1 bar, of rigid rotors with PBE0-D3(BJ)'s unscaled harmonic vibrations. The entropy of modes under about 100 cm⁻¹ is damped by Grimme's formula. Only one conformer counts, so entropies and free energies of floppy molecules are rough. All the methods share these terms, and the spin–orbit shift.", "charges_and_bond_orders": "Intrinsic charges and spin populations come from the DFT code's own form of intrinsic atomic orbitals, and bond orders are Wiberg–Mayer indices in similar orbitals.", "spin_orbit_coupling": "Only degenerate radicals' first-order lowering is counted, from their PBE0 orbitals, or for a free atom from the DFT code's built-in PBE atom."}, "check_against_measurements": "This reaction counts as unchecked, as the check had too few cases like it. On 36 measured main-group bond enthalpies (nearly all to H, halogens or alkyls, and none of them to Ga or In), ωB97M-V is off by a mean of 10 kJ/mol (3.1%), and passes the marks that were set beforehand.", "check_of_the_search": "Of 139 random reactions that were searched again, with 2.5 times the effort and other random starts, 0 of 263 species and 2 of 32 saddles came out over 4 kJ/mol lower. The largest fall in a barrier was 41 kJ/mol (13%). The reaction enthalpies moved by a mean of 0.1 kJ/mol (0.04%). That leaves out 1 whose repeat hadn't ended.", "products_less_reactants": {"enthalpy_at_298_K_kJ_per_mol": {"ωB97M-V": 707.7, "PBE0-D3(BJ)": 685.7, "r²SCAN-D4": 687.1, "ωB97M(2)": 700.9, "CCSD(T)": 704.6}, "agreement": "The 5 values agree on its sign. They span 22 kJ/mol, or 3% of ωB97M-V's.", "its_parts_kJ_per_mol": {"ωB97M-V electronic energy": 718.0, "spin–orbit shift": -1.7, "PBE0-D3(BJ) zero-point energy": -14.0, "heating to 298 K": 5.3}, "PBE0-D3(BJ)_entropy_at_298_K_J_per_mol_K": 142, "ωB97M-V_Gibbs_energy_at_1_bar_kJ_per_mol": {"298 K": 666, "500 K": 636, "700 K": 607}, "D3(BJ)_dispersion's_part_of_PBE0's_value_kJ_per_mol": 1.0}, "the_broken_bond_in_PBE0-D3(BJ)": {"ligand": "F", "distances_Å": {"B–F": 1.327}, "bond_order": 0.94, "relaxed_force_constant_N_per_m": 656, "ligand's_intrinsic_charge_e": -0.38, "ligand's_Bader_charge_e": -0.84, "electronic_energy_to_part_the_unrelaxed_fragments_kJ_per_mol": 696, "their_relaxation_afterwards_kJ_per_mol": {"the rest": 0, "the ligand": 0}}, "ceilings_on_the_rate": {"method": "A rough ceiling, as no path was searched: the equilibrium constant, times the rate at which the two products would rejoin if every collision of hard spheres 5 Å across did so, and at most kT/h. A barrier to rejoining, a change of spin or the need to line up makes the real rate lower, perhaps by powers of ten. It's the forward rate alone, in the high-pressure limit, so a small molecule at a reactor's pressure can be far slower, and a surface far faster. The rates aren't checked against measurements, and an error of 10 kJ/mol changes one 8-fold at 300 °C. The methods share their entropies, whose error can be tenfold too, and isn't in the spread.", "200 °C": {"log10_of_the_rate_per_s": {"ωB97M-V": -60.7, "PBE0-D3(BJ)": -58.2, "r²SCAN-D4": -58.4, "ωB97M(2)": -59.9, "CCSD(T)": -60.3}, "spread_across_methods_in_powers_of_ten": 2.4, "in_ωB97M-V": {"set_by": "the products' parting", "ΔH_kJ_per_mol": 709, "log10_of_the_prefactor_of_exp(−ΔH/RT)_per_s": 17.6}}, "300 °C": {"log10_of_the_rate_per_s": {"ωB97M-V": -47.1, "PBE0-D3(BJ)": -45.0, "r²SCAN-D4": -45.2, "ωB97M(2)": -46.4, "CCSD(T)": -46.8}, "spread_across_methods_in_powers_of_ten": 2.0, "in_ωB97M-V": {"set_by": "the products' parting", "ΔH_kJ_per_mol": 710, "log10_of_the_prefactor_of_exp(−ΔH/RT)_per_s": 17.6}}, "400 °C": {"log10_of_the_rate_per_s": {"ωB97M-V": -37.5, "PBE0-D3(BJ)": -35.8, "r²SCAN-D4": -35.9, "ωB97M(2)": -36.9, "CCSD(T)": -37.2}, "spread_across_methods_in_powers_of_ten": 1.7, "in_ωB97M-V": {"set_by": "the products' parting", "ΔH_kJ_per_mol": 710, "log10_of_the_prefactor_of_exp(−ΔH/RT)_per_s": 17.6}}}, "species": [{"species": "BF2(OH)", "name": "difluoro(hydroxy)borane", "formula": "HBF2O", "spin": "singlet", "starts_relaxed": {"by the learned potential": 24, "by DFT, until clearly higher": 3}, "in_PBE0-D3(BJ)": {"bonds_to_the_centre": [{"ligand": "F", "count": 1, "distances_Å": {"B–F": 1.317}, "bond_order": 0.95, "relaxed_force_constant_N_per_m": 699, "ligand's_intrinsic_charge_e": -0.36}, {"ligand": "F", "count": 1, "distances_Å": {"B–F": 1.327}, "bond_order": 0.94, "relaxed_force_constant_N_per_m": 656, "ligand's_intrinsic_charge_e": -0.38}, {"ligand": "OH", "count": 1, "distances_Å": {"B–O": 1.346}, "bond_order": 1.15, "relaxed_force_constant_N_per_m": 690, "ligand's_intrinsic_charge_e": -0.21}], "angles_degrees": {"F–B–F": [118], "F–B–O": [119, 122]}, "centre's_charge_e": {"intrinsic": 0.95, "Bader": 2.45}, "dipole_moment_D": 1.95, "highest_filled_level_eV": -10.78, "orbital_gap_eV": 10.3, "zero_point_energy_kJ_per_mol": 65.3, "entropy_at_298_K_J_per_mol_K": 272, "strongest_harmonic_infrared_bands_[cm⁻¹,km/mol]": [[686, 97], [1008, 115], [1445, 451], [1503, 427], [3919, 100]], "atoms_Å": "B 0.000 0.000 0.000; F -0.353 1.266 -0.081; F 0.955 -0.440 -0.810; O -0.612 -0.801 0.892; H -0.290 -1.703 0.879"}}, {"species": "BF(OH)", "name": "fluoro(hydroxo)boron", "formula": "HBFO", "spin": "doublet", "⟨S²⟩_in_ωB97M-V": 0.751, "starts_relaxed": {"by the learned potential": 24, "by DFT, until clearly higher": 3}, "in_PBE0-D3(BJ)": {"bonds_to_the_centre": [{"ligand": "F", "count": 1, "distances_Å": {"B–F": 1.312}, "bond_order": 1.03, "relaxed_force_constant_N_per_m": 689, "ligand's_intrinsic_charge_e": -0.34}, {"ligand": "OH", "count": 1, "distances_Å": {"B–O": 1.341}, "bond_order": 1.27, "relaxed_force_constant_N_per_m": 671, "ligand's_intrinsic_charge_e": -0.18}], "angles_degrees": {"F–B–O": [121]}, "centre's_charge_e": {"intrinsic": 0.52, "Bader": 1.66}, "centre's_intrinsic_spin_population": 0.9, "dipole_moment_D": 2.06, "highest_filled_level_eV": -6.5, "orbital_gap_eV": 4.69, "zero_point_energy_kJ_per_mol": 51.3, "entropy_at_298_K_J_per_mol_K": 255, "strongest_harmonic_infrared_bands_[cm⁻¹,km/mol]": [[544, 75], [954, 142], [1197, 156], [1461, 326], [3923, 138]], "atoms_Å": "B 0.000 0.000 0.000; F -0.687 1.052 -0.379; O 0.629 -0.013 1.184; H 1.099 -0.829 1.358"}}, {"species": "F", "name": "fluorine atom", "formula": "F", "smiles": "[F]", "spin": "doublet", "⟨S²⟩_in_ωB97M-V": 0.752}], "run_times": ["search over shapes, conformers and spins, with the learned potential OrbMol-v2, 2 runs (4 to 5 atoms): 15 to 17 s each on 4 vCPUs (AMD EPYC).", "PBE0-D3(BJ) relaxations and vibrations, in the DFT code, 3 runs (1 to 5 atoms): 4 to 50 s each on 4 vCPUs (AMD EPYC).", "single points in four functionals, with PBE0's charges and bond orders, in the DFT code, 3 runs (1 to 5 atoms): 3 to 33 s each on 4 vCPUs (AMD EPYC).", "CCSD(T) in a triple-zeta basis, and MP2 in a quadruple-zeta one, in the DFT code, 3 runs (1 to 5 atoms): 4 to 18 s each on 4 vCPUs (AMD EPYC).", "PBE0-D3(BJ) single points of the two unrelaxed fragments, in the DFT code (4 atoms): 5 s on 4 vCPUs (AMD EPYC)."]}